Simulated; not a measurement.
{"formula": "NaCaHgF6", "space_group": "P4_2nm", "property": "electric field gradients and quadrupole couplings", "method": {"name": "r²SCAN", "program": "dft", "known_error": "These runs use the DFT code's usual PAW data, as the ground state did."}, "notes": ["The gradients are for atoms at rest. Vzz is the tensor's principal value of largest size. A coupling is the size of eQVzz/h, for the isotope's tabulated quadrupole moment Q (Stone, IAEA, INDC(NDS)-0833, 2021). A site's number counts its element's sites in the structure's order.", "Spin–orbit coupling is left out, which can move the gradients at and beside Hg. In our tests it moved some heavy elements' by next to nothing, and Bi's in Bi₂Se₃ by over half.", "We haven't compared a gradient at Hg with measurement, so the known error doesn't cover it.", "The gradients are those of the magnetic state, whose order, uneven filling of the orbitals or slight distortion can give a site a gradient or an asymmetry that the structure's symmetry forbids. Where it makes a site's atoms differ, the largest is given. An NQR line leaves out the hyperfine field of that order, which would split it.", "The remaining notes are on the crystal's structure and ground state.", "r²SCAN can choose the wrong magnetic order, or give one to a crystal that really has none."], "caution": "The crystal's structure or ground state is in some doubt; see the notes after the results.", "values": {"sites": {"Na": {"Vzz_1e21_V_per_m2": -1.13, "asymmetry": 0.73, "isotope": "23Na", "quadrupole_coupling_size_MHz": 2.83, "highest_NQR_line_MHz": 1.54}, "Ca": {"Vzz_1e21_V_per_m2": 3.15, "asymmetry": 0.73, "isotope": "43Ca", "quadrupole_coupling_size_MHz": 3.1, "highest_NQR_line_MHz": 0.627}, "Hg": {"Vzz_1e21_V_per_m2": 24.8, "asymmetry": 0.25, "Vzz_axis": "at right angles to c (towards a neighbouring F)", "isotope": "201Hg", "quadrupole_coupling_size_MHz": 232, "highest_NQR_line_MHz": 117}, "F1": {"Vzz_1e21_V_per_m2": 9.72, "asymmetry": 0.24}, "F2": {"Vzz_1e21_V_per_m2": 9.69, "asymmetry": 0.14}, "F3": {"Vzz_1e21_V_per_m2": 19.1, "asymmetry": 0.13}}}, "structure": {"cell": {"a": 5.046, "c": 10.837}, "sites": [["Na", "2a", 0, 0, 0], ["Ca", "2a", 0, 0, 0.3421], ["Hg", "2a", 0, 0, 0.67], ["F", "4c", 0.1908, 0.1908, 0.5062], ["F", "4c", 0.1922, 0.1922, 0.8317], ["F", "4c", 0.2092, 0.2092, 0.1734]], "relaxed_in": "r²SCAN", "starting_structure": "a calculated one from the Alexandria database"}, "ground_state": {"method": "r²SCAN", "program": "dft", "energy_above_hull_meV_per_atom": 98, "magnetic_order": "antiferromagnetic"}, "notes_on_the_results": {"notes": ["The remaining notes are on the crystal's structure and ground state.", "The ground state's band edges weren't searched for again with spin–orbit coupling, so its gap with that may be too wide.", "In r²SCAN, a gap as narrow as this crystal's is often half the real one, or less."]}, "run_times": {"this_property": ["r²SCAN single point with electric field gradients (36 atoms, 72 k-points, spin-polarised): 3.4 min on 4 vCPUs (Intel Xeon)."]}}